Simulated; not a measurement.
{"formula": "Lu4Rh7Ge6", "space_group": "Im-3m", "property": "optical response and colour of a metal", "method": {"name": "r²SCAN", "program": "dft", "known_error": "In our tests on 21 metals, its reflectance near 633 nm missed the measured one by 4 percentage points in the median, but by 19 to 28 in copper, TiN and AuAl₂, and in an earlier test by 38 in VN."}, "notes": ["The spectrum is that of independent particles, without local fields or spin–orbit coupling. The free electrons' damping isn't calculated, but taken as 0.1 eV. The transitions between bands are smeared by 0.1 eV, and their lifetimes, which would smooth peaks and dips, are left out.", "A reflectance is a flat surface's at normal incidence, and the colour is that of its mirror reflection in daylight. They and ε are means over polarisations. The film is free-standing and has that mean ε, and the sunlight is AM1.5G. The sphere is far smaller than the wavelength, and a value for a range is a mean over photon energy. The dip is the lowest clear local minimum from 390 to 750 nm, and its place is only rough.", "The lowest plasmon is taken as the first energy at which ε₁ rises through zero with an ε₂ under 2, or under 5 if that zero is sharp. The strongest peak of energy loss can lie far higher. Over 8 eV ε₁ often grazes zero, so the plasmon can be many eV wide, and another zero could have counted. Its energy hasn't been tested against measurement."], "structure": {"cell": {"a": 8.258}, "sites": [["Lu", "8c", 0.25, 0.25, 0.25], ["Rh", "2a", 0, 0, 0], ["Rh", "12d", 0.25, 0, 0.5], ["Ge", "12e", 0.319, 0, 0]], "relaxed_in": "r²SCAN", "starting_structure": "a measured one from the Crystallography Open Database"}, "values": {"unscreened_plasma_energy_of_free_electrons_eV": 2.87, "lowest_plasmon_eV": 17.12, "interband_onset_eV": null, "reflectance_percent": {"450 nm": 46, "550 nm": 57, "633 nm": 56, "650 nm": 56}, "permittivity_at_633_nm": {"ε1": 9.5, "ε2": 30}, "dip_in_reflectance": {"wavelength_nm": 430, "reflectance_percent": 44}, "interband_ε2": {"0.5 eV": 43, "0.75 eV": 28, "1 eV": 18, "1.25 eV": 16, "1.5 eV": 20, "2 eV": 29, "3 eV": 16, "5 eV": 8.9}, "colour_CIELAB": {"L*": 80, "a*": -4, "b*": 9, "C*": 9}, "sunlight_absorbed_by_an_opaque_piece_percent": 48, "daylight_through_a_10_nm_film_percent": 17, "absorption_of_a_small_sphere_in_water_um2_per_um3": {"400 to 700 nm": 13, "700 to 1350 nm": 4.1}, "mean_interband_ε2_from_800_to_2500_nm": 22}, "ground_state": {"method": "r²SCAN", "program": "dft", "energy_above_hull_meV_per_atom": 0, "magnetic_order": "none"}, "notes_on_the_results": {"notes": ["The mean ε₁ first rises through zero at 0.65 eV, but with an ε₂ of 29 that is too damped to count as a plasmon. The lowest zero that is sharp, or has little loss, is the plasmon at 17.12 eV.", "Up to 8 eV, the mean ε₂ of the transitions between bands has a local peak of 29 at 2.0 eV. It is already over 1 at 0.3 eV, the lowest energy that is looked at, so no onset is given. A clear window, in which it stays under 1 just above the plasmon, is looked for only where the plasmon lies under 5 eV.", "Between 0.5 and 5 eV, a small sphere of it in water absorbs with its most prominent peak at 3.88 eV, where its cross-section for each volume is 40 μm² per μm³ and ε is 0.17 + 8.8i. By 5 eV that cross-section has risen further, to 49. The sphere's plasmon needs ε₁ near −3.5 and a small ε₂."]}, "run_times": {"this_property": ["r²SCAN single point with independent-particle optics (17 atoms, 6×6×6 k-mesh, 292 bands, k·p interpolation between the k-points): 2.7 min on 4 vCPUs (AMD EPYC)."]}}